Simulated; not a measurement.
{"formula": "Na2ZnSiO4", "space_group": "Pc", "property": "Pockels effect", "method": {"name": "r²SCAN perturbation theory for χ⁽²⁾, the Raman tensors, the Born charges and the vibrations at Γ, in a clamped cell at 0 K and at low optical frequency", "program": "The DFT code, with our own scripts for combining those by Veithen, Gonze and Ghosez's formula", "known_error": "In our tests on ten bulk crystals with gaps over 1.5 eV in r²SCAN, a main entry was typically 16% from the measured one and 0.6 to 1.3 times it, but three or four times off against films of AlN and GaN, and other entries were rougher."}, "notes": ["r is in Voigt's notation, with x along a, y along b and z normal to both. Symmetry gives the entries that aren't listed, and all change sign in the inverted crystal.", "Each largest value is over all polarisations of the light and directions of the field. The field's sense, which isn't given, is the one that makes r positive, and its parts' signs follow that.", "A field E changes the refractive index n by −n³rE/2.", "The electrons' and the ions' parts are given for the six largest entries only.", "r²SCAN can make the gap of an oxide of Zn far too narrow and the electrons' response too large, as in our tests it made ZnO's d₃₃ three times what Zu et al. (arXiv:2304.14532) measured.", "The remaining notes are on the crystal's structure and ground state.", "The gap in r²SCAN is typically 20 to 30% too narrow, by our tests."], "values": {"largest_r_pm_per_V": 0.95, "largest_n3r_pm_per_V": 4.06, "largest_n3r_over_the_permittivity_along_the_field_pm_per_V": 0.68, "of_the_largest_r": {"light_polarised": "at θ = 78° from z and φ = 180° from x", "field": "at θ = 68° from z and φ = 180° from x", "electrons_part_pm_per_V": 0.2, "ions_part_pm_per_V": 0.74, "clamped_permittivity_along_the_field": 6.12, "vibrations_that_give_most": [{"frequency_cm-1": 887, "part_pm_per_V": 0.3, "kinetic_energy": "61% on O and 39% on Si"}, {"frequency_cm-1": 266, "part_pm_per_V": 0.26, "kinetic_energy": "40% on O, 35% on Na, 13% on Zn and 12% on Si"}]}, "of_the_largest_n3r_over_the_permittivity": {"light_polarised": "at θ = 85° from z and φ = 180° from x", "field": "at θ = 49° from z and φ = 180° from x", "refractive_index": 1.625, "r_pm_per_V": 0.91, "electrons_part_pm_per_V": 0.19, "ions_part_pm_per_V": 0.72, "clamped_permittivity_along_the_field": 5.77, "vibrations_that_give_most": [{"frequency_cm-1": 887, "part_pm_per_V": 0.33, "kinetic_energy": "61% on O and 39% on Si"}, {"frequency_cm-1": 266, "part_pm_per_V": 0.28, "kinetic_energy": "40% on O, 35% on Na, 13% on Zn and 12% on Si"}]}, "r_pm_per_V": {"r11": -0.73, "r31": 0.55, "r13": 0.54, "r42": -0.51, "r51": 0.49, "r23": -0.46, "r53": 0.37, "r62": 0.28, "r21": 0.18, "r33": -0.02}, "electrons_parts_pm_per_V": {"r11": -0.11, "r31": 0.0, "r13": 0.14, "r42": -0.15, "r51": 0.14, "r23": -0.15}, "ions_parts_pm_per_V": {"r11": -0.62, "r31": 0.55, "r13": 0.4, "r42": -0.36, "r51": 0.35, "r23": -0.31}, "refractive_indices_for_light_polarised": {"at θ = 1° from z and φ = 0° from x": 1.612, "along a": 1.625, "along b": 1.632}}, "structure": {"cell": {"a": 5.234, "b": 5.447, "c": 8.751, "beta": 126.93}, "sites": [["Na", "2a", 0, 0.1836, 0], ["Na", "2a", 0.2597, 0.3223, 0.7552], ["Zn", "2a", 0.496, 0.188, 0.5058], ["Si", "2a", 0.7392, 0.3128, 0.2532], ["O", "2a", 0.0711, 0.2092, 0.4471], ["O", "2a", 0.4563, 0.2896, 0.28], ["O", "2a", 0.6291, 0.1584, 0.0613], ["O", "2a", 0.7904, 0.3976, 0.7258]], "relaxed_in": "r²SCAN", "starting_structure": "a measured one from the Crystallography Open Database"}, "ground_state": {"method": "r²SCAN", "program": "dft", "energy_above_hull_meV_per_atom": 0, "magnetic_order": "none"}, "notes_on_the_results": {"notes": ["The electrons' response keeps r²SCAN's own gap, which is about 3.9 eV on its k-mesh, though a mesh can miss the band edges. The cell is clamped, as above its acoustic resonances, so the part that a piezoelectric strain adds is left out.", "The product n³r is largest for about the same light and field as r."]}, "run_times": {"this_property": ["r²SCAN DFPT Raman tensors and χ⁽²⁾ with their ground state (16 atoms, 3×3×3 k-mesh, 75-point k-mesh for the density and further k-points of its own for the field's response): 95 s on 16 vCPUs (Intel Xeon).", "r²SCAN DFPT Γ-point phonons, permittivity and Born charges with their ground state (16 atoms, 54 k-points, further k-points of its own for the field's response): 25 s on 16 vCPUs (AMD EPYC).", "Together these used 32 vCPU-minutes."]}}